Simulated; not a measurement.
{"material": "amorphous B₀.₇Ca₀.₃O₁.₃₅ on GaN", "family": "amorphous insulators on GaN and silicon carbide", "design": {"channel": "GaN", "host": "B", "guest": "Ca", "share": 0.3, "nitrogen": 0}, "what": "one periodic stack of amorphous B₀.₇Ca₀.₃O₁.₃₅ and GaN(0001), with two interfaces", "formula": "Ca17Ga120B40H18N120O86", "method": "Quenched from the melt with the learned potential PET-MAD, and partly relaxed in r²SCAN with the channel's inner planes held. The barriers use this stack's line-up, HSE06 edges for the channel, and dielectric-dependent PBE0 edges for the vibrating glass. The channel is two mirrored halves, whose backs are capped with hydrogen and face each other across a gap.", "check_against_measurements": {"summary": "Barriers for holes were compared with 18 photoemission values from three groups, mostly of simple oxides on GaN. A change of insulator within one group's values was 0.63 eV off, against 1.03 eV for predicting no change, but among the metal oxides alone it was hardly better than predicting no change. Barriers for electrons failed the same check (1.6 eV off, no better than no change), and oxynitrides, the interface's own dipole and the other properties are unchecked.", "properties": {"barrier for holes": {"bar": "missed, with an error in a change of 0.63 eV, where 0.5 was allowed and predicting no change gives 1.03", "least_change_taken_as_resolved": "0.65 eV"}}, "failed": {"barrier for electrons": "an error in a change of 1.63 eV, against a bar of 0.50 and 1.60 for predicting no change"}}, "known_limit": "Against 12 measured cases on GaN and SiC, ten of this method's conduction edges were within about 0.8 eV, as often high as low. MgO's was about 3 eV too low, and that of an oxide of Al and Ti 1.5 eV too high. So a change in the barrier for electrons between insulators was no better than predicting none.", "caveats": ["By our own rule, a cell is partly crystallised if its cations' strongest Bragg peak is over half a perfect crystal's. Glassy ones have 0.15 to 0.4 of it, and some lie between.", "The hybrid's gaps of these glasses can miss those of real films by about 2 eV either way. Silica's is 9.9 eV against a measured 8.9 (Afanas'ev and Stesmans, 2000), and MgO's barriers on GaN are 2.3 eV for holes and 0.1 for electrons, against a measured 1.2 and 2.8 (Supardan and colleagues, 2019)."], "quench_ps": 14.1, "partly_crystallised": false, "strongest_bragg_peak_of_the_cations": 0.141, "barriers_ev": {"electrons": 3.078, "holes": 2.056}, "r2scan_gap_at_one_k_point_ev": 0.978, "largest_force_left_ev_angstrom": 0.293, "structure_from_learned_potential": {"lattice_angstrom": [[9.567, 5.524, 0.0], [-9.567, 5.524, 0.0], [0.0, 0.0, 51.713]], "sites_fractional": [["Ga", 0.0063, 0.4953, 0.5434], ["Ga", 0.1723, 0.8302, 0.5433], ["Ga", 0.0011, 0.9982, 0.5443], ["Ga", 0.1681, 0.3341, 0.5414], ["Ga", 0.3314, 0.6638, 0.5422], ["Ga", 0.3393, 0.1671, 0.5434], ["Ga", 0.4967, 0.5011, 0.5431], ["Ga", 0.6692, 0.8333, 0.5442], ["Ga", 0.5042, 0.0033, 0.543], ["Ga", 0.669, 0.3345, 0.5417], ["Ga", 0.8343, 0.6676, 0.5432], ["Ga", 0.8405, 0.171, 0.5423], ["N", 0.1658, 0.6634, 0.5295], ["N", 0.3357, 0.9991, 0.5301], ["N", 0.1696, 0.1634, 0.5318], ["N", 0.3328, 0.501, 0.5291], ["N", 0.5031, 0.8347, 0.5318], ["N", 0.5025, 0.336, 0.5299], ["N", 0.6675, 0.667, 0.5302], ["N", 0.8357, 0.0002, 0.5306], ["N", 0.6719, 0.1689, 0.5298], ["N", 0.8379, 0.5019, 0.5319], ["N", 0.0048, 0.8328, 0.5312], ["N", 0.0027, 0.3327, 0.5281], ["Ga", 0.1662, 0.6659, 0.4924], ["Ga", 0.3335, 0.9998, 0.4927], ["Ga", 0.1669, 0.1656, 0.4931], ["Ga", 0.3333, 0.5002, 0.4921], ["Ga", 0.501, 0.8338, 0.4931], ["Ga", 0.5, 0.3339, 0.4925], ["Ga", 0.6665, 0.6667, 0.4928], ["Ga", 0.8337, 0.0001, 0.493], ["Ga", 0.6677, 0.1669, 0.4924], ["Ga", 0.8345, 0.5006, 0.4931], ["Ga", 0.001, 0.8334, 0.4932], ["Ga", 0.0001, 0.3334, 0.4917], ["N", 0.0, 0.5, 0.48], ["N", 0.1667, 0.8333, 0.48], ["N", 0.0, 0.0, 0.48], ["N", 0.1667, 0.3333, 0.48], ["N", 0.3333, 0.6667, 0.48], ["N", 0.3333, 0.1667, 0.48], ["N", 0.5, 0.5, 0.48], ["N", 0.6667, 0.8333, 0.48], ["N", 0.5, 0.0, 0.48], ["N", 0.6667, 0.3333, 0.48], ["N", 0.8333, 0.6667, 0.48], ["N", 0.8333, 0.1667, 0.48], ["Ga", 0.0, 0.5, 0.4421], ["Ga", 0.1667, 0.8333, 0.4421], ["Ga", 0.0, 0.0, 0.4421], ["Ga", 0.1667, 0.3333, 0.4421], ["Ga", 0.3333, 0.6667, 0.4421], ["Ga", 0.3333, 0.1667, 0.4421], ["Ga", 0.5, 0.5, 0.4421], ["Ga", 0.6667, 0.8333, 0.4421], ["Ga", 0.5, 0.0, 0.4421], ["Ga", 0.6667, 0.3333, 0.4421], ["Ga", 0.8333, 0.6667, 0.4421], ["Ga", 0.8333, 0.1667, 0.4421], ["N", 0.1667, 0.6667, 0.4297], ["N", 0.3333, 1.0, 0.4297], ["N", 0.1667, 0.1667, 0.4297], ["N", 0.3333, 0.5, 0.4297], ["N", 0.5, 0.8333, 0.4297], ["N", 0.5, 0.3333, 0.4297], ["N", 0.6667, 0.6667, 0.4297], ["N", 0.8333, 1.0, 0.4297], ["N", 0.6667, 0.1667, 0.4297], ["N", 0.8333, 0.5, 0.4297], ["N", 0.0, 0.8333, 0.4297], ["N", 1.0, 0.3333, 0.4297], ["Ga", 0.1667, 0.6667, 0.3919], ["Ga", 0.3333, 1.0, 0.3919], ["Ga", 0.1667, 0.1667, 0.3919], ["Ga", 0.3333, 0.5, 0.3919], ["Ga", 0.5, 0.8333, 0.3919], ["Ga", 0.5, 0.3333, 0.3919], ["Ga", 0.6667, 0.6667, 0.3919], ["Ga", 0.8333, 1.0, 0.3919], ["Ga", 0.6667, 0.1667, 0.3919], ["Ga", 0.8333, 0.5, 0.3919], ["Ga", 0.0, 0.8333, 0.3919], ["Ga", 1.0, 0.3333, 0.3919], ["N", 0.0, 0.5, 0.3795], ["N", 0.1667, 0.8333, 0.3795], ["N", 0.0, 0.0, 0.3795], ["N", 0.1667, 0.3333, 0.3795], ["N", 0.3333, 0.6667, 0.3795], ["N", 0.3333, 0.1667, 0.3795], ["N", 0.5, 0.5, 0.3795], ["N", 0.6667, 0.8333, 0.3795], ["N", 0.5, 0.0, 0.3795], ["N", 0.6667, 0.3333, 0.3795], ["N", 0.8333, 0.6667, 0.3795], ["N", 0.8333, 0.1667, 0.3795], ["Ga", 0.0, 0.5, 0.3417], ["Ga", 0.1667, 0.8333, 0.3417], ["Ga", 0.0, 0.0, 0.3417], ["Ga", 0.1667, 0.3333, 0.3417], ["Ga", 0.3333, 0.6667, 0.3417], ["Ga", 0.3333, 0.1667, 0.3417], ["Ga", 0.5, 0.5, 0.3417], ["Ga", 0.6667, 0.8333, 0.3417], ["Ga", 0.5, 0.0, 0.3417], ["Ga", 0.6667, 0.3333, 0.3417], ["Ga", 0.8333, 0.6667, 0.3417], ["Ga", 0.8333, 0.1667, 0.3417], ["N", 0.1667, 0.6667, 0.3293], ["N", 0.3333, 1.0, 0.3293], ["N", 0.1667, 0.1667, 0.3293], ["N", 0.3333, 0.5, 0.3293], ["N", 0.5, 0.8333, 0.3293], ["N", 0.5, 0.3333, 0.3293], ["N", 0.6667, 0.6667, 0.3293], ["N", 0.8333, 1.0, 0.3293], ["N", 0.6667, 0.1667, 0.3293], ["N", 0.8333, 0.5, 0.3293], ["N", 0.0, 0.8333, 0.3293], ["N", 1.0, 0.3333, 0.3293], ["H", 0.3333, 1.0, 0.3096], ["H", 0.1667, 0.1667, 0.3096], ["H", 0.3333, 0.5, 0.3096], ["H", 0.5, 0.8333, 0.3096], ["H", 0.6667, 0.6667, 0.3096], ["H", 0.6667, 0.1667, 0.3096], ["H", 0.8333, 0.5, 0.3096], ["H", 0.0, 0.8333, 0.3096], ["H", 1.0, 0.3333, 0.3096], ["Ga", 0.0024, 0.4988, 0.9997], ["Ga", 0.1607, 0.8273, 0.0043], ["Ga", 0.001, 0.0008, 0.0018], ["Ga", 0.1775, 0.3381, 0.0007], ["Ga", 0.337, 0.6702, 0.0008], ["Ga", 0.3289, 0.1578, 0.0022], ["Ga", 0.4999, 0.4994, 0.9999], ["Ga", 0.6574, 0.8312, 0.9981], ["Ga", 0.4939, 0.0001, 0.0005], ["Ga", 0.67, 0.3335, 1.0], ["Ga", 0.8395, 0.6691, 0.9993], ["Ga", 0.8317, 0.1653, 0.9998], ["N", 0.1663, 0.6603, 0.0132], ["N", 0.328, 0.9951, 0.0146], ["N", 0.1689, 0.1688, 0.0133], ["N", 0.3383, 0.5036, 0.0132], ["N", 0.4994, 0.8383, 0.0134], ["N", 0.4992, 0.3287, 0.0111], ["N", 0.6684, 0.6668, 0.0104], ["N", 0.8294, 0.997, 0.0108], ["N", 0.6648, 0.1648, 0.0123], ["N", 0.8358, 0.5014, 0.0126], ["N", 0.9957, 0.8346, 0.0142], ["N", 0.0047, 0.3306, 0.0118], ["Ga", 0.1666, 0.6645, 0.0507], ["Ga", 0.3334, 0.9995, 0.0515], ["Ga", 0.167, 0.1673, 0.0508], ["Ga", 0.3341, 0.5007, 0.0506], ["Ga", 0.5002, 0.8342, 0.0504], ["Ga", 0.5006, 0.333, 0.05], ["Ga", 0.6675, 0.6674, 0.0493], ["Ga", 0.8318, 0.9993, 0.0496], ["Ga", 0.6663, 0.1663, 0.0501], ["Ga", 0.8342, 0.5007, 0.0501], ["Ga", 0.9986, 0.8331, 0.0512], ["Ga", 0.0008, 0.3331, 0.0499], ["N", 0.0, 0.5, 0.0626], ["N", 0.1667, 0.8333, 0.0626], ["N", 0.0, 0.0, 0.0626], ["N", 0.1667, 0.3333, 0.0626], ["N", 0.3333, 0.6667, 0.0626], ["N", 0.3333, 0.1667, 0.0626], ["N", 0.5, 0.5, 0.0626], ["N", 0.6667, 0.8333, 0.0626], ["N", 0.5, 0.0, 0.0626], ["N", 0.6667, 0.3333, 0.0626], ["N", 0.8333, 0.6667, 0.0626], ["N", 0.8333, 0.1667, 0.0626], ["Ga", 0.0, 0.5, 0.1004], ["Ga", 0.1667, 0.8333, 0.1004], ["Ga", 0.0, 0.0, 0.1004], ["Ga", 0.1667, 0.3333, 0.1004], ["Ga", 0.3333, 0.6667, 0.1004], ["Ga", 0.3333, 0.1667, 0.1004], ["Ga", 0.5, 0.5, 0.1004], ["Ga", 0.6667, 0.8333, 0.1004], ["Ga", 0.5, 0.0, 0.1004], ["Ga", 0.6667, 0.3333, 0.1004], ["Ga", 0.8333, 0.6667, 0.1004], ["Ga", 0.8333, 0.1667, 0.1004], ["N", 0.1667, 0.6667, 0.1128], ["N", 0.3333, 1.0, 0.1128], ["N", 0.1667, 0.1667, 0.1128], ["N", 0.3333, 0.5, 0.1128], ["N", 0.5, 0.8333, 0.1128], ["N", 0.5, 0.3333, 0.1128], ["N", 0.6667, 0.6667, 0.1128], ["N", 0.8333, 1.0, 0.1128], ["N", 0.6667, 0.1667, 0.1128], ["N", 0.8333, 0.5, 0.1128], ["N", 0.0, 0.8333, 0.1128], ["N", 1.0, 0.3333, 0.1128], ["Ga", 0.1667, 0.6667, 0.1507], ["Ga", 0.3333, 1.0, 0.1507], ["Ga", 0.1667, 0.1667, 0.1507], ["Ga", 0.3333, 0.5, 0.1507], ["Ga", 0.5, 0.8333, 0.1507], ["Ga", 0.5, 0.3333, 0.1507], ["Ga", 0.6667, 0.6667, 0.1507], ["Ga", 0.8333, 1.0, 0.1507], ["Ga", 0.6667, 0.1667, 0.1507], ["Ga", 0.8333, 0.5, 0.1507], ["Ga", 0.0, 0.8333, 0.1507], ["Ga", 1.0, 0.3333, 0.1507], ["N", 0.0, 0.5, 0.163], ["N", 0.1667, 0.8333, 0.163], ["N", 0.0, 0.0, 0.163], ["N", 0.1667, 0.3333, 0.163], ["N", 0.3333, 0.6667, 0.163], ["N", 0.3333, 0.1667, 0.163], ["N", 0.5, 0.5, 0.163], ["N", 0.6667, 0.8333, 0.163], ["N", 0.5, 0.0, 0.163], ["N", 0.6667, 0.3333, 0.163], ["N", 0.8333, 0.6667, 0.163], ["N", 0.8333, 0.1667, 0.163], ["Ga", 0.0, 0.5, 0.2009], ["Ga", 0.1667, 0.8333, 0.2009], ["Ga", 0.0, 0.0, 0.2009], ["Ga", 0.1667, 0.3333, 0.2009], ["Ga", 0.3333, 0.6667, 0.2009], ["Ga", 0.3333, 0.1667, 0.2009], ["Ga", 0.5, 0.5, 0.2009], ["Ga", 0.6667, 0.8333, 0.2009], ["Ga", 0.5, 0.0, 0.2009], ["Ga", 0.6667, 0.3333, 0.2009], ["Ga", 0.8333, 0.6667, 0.2009], ["Ga", 0.8333, 0.1667, 0.2009], ["N", 0.1667, 0.6667, 0.2133], ["N", 0.3333, 1.0, 0.2133], ["N", 0.1667, 0.1667, 0.2133], ["N", 0.3333, 0.5, 0.2133], ["N", 0.5, 0.8333, 0.2133], ["N", 0.5, 0.3333, 0.2133], ["N", 0.6667, 0.6667, 0.2133], ["N", 0.8333, 1.0, 0.2133], ["N", 0.6667, 0.1667, 0.2133], ["N", 0.8333, 0.5, 0.2133], ["N", 0.0, 0.8333, 0.2133], ["N", 1.0, 0.3333, 0.2133], ["H", 0.3333, 1.0, 0.233], ["H", 0.1667, 0.1667, 0.233], ["H", 0.3333, 0.5, 0.233], ["H", 0.5, 0.8333, 0.233], ["H", 0.6667, 0.6667, 0.233], ["H", 0.6667, 0.1667, 0.233], ["H", 0.8333, 0.5, 0.233], ["H", 0.0, 0.8333, 0.233], ["H", 1.0, 0.3333, 0.233], ["B", 0.0067, 0.1038, 0.8066], ["O", 0.6305, 0.0467, 0.6709], ["O", 0.2935, 0.3892, 0.8197], ["O", 0.0529, 0.2952, 0.897], ["O", 0.3169, 0.7889, 0.6147], ["Ca", 0.6948, 0.5127, 0.934], ["O", 0.6415, 0.3102, 0.579], ["O", 0.8014, 0.673, 0.6661], ["O", 0.0512, 0.0932, 0.8784], ["O", 0.7251, 0.3505, 0.7028], ["Ca", 0.023, 0.2459, 0.9382], ["B", 0.1699, 0.0739, 0.8788], ["B", 0.7556, 0.0697, 0.6819], ["O", 0.0751, 0.7766, 0.724], ["O", 0.9345, 0.6161, 0.7585], ["O", 0.4691, 0.5031, 0.5771], ["O", 0.1469, 0.3331, 0.5762], ["O", 0.9708, 0.4507, 0.9644], ["B", 0.9216, 0.5967, 0.852], ["O", 0.4728, 0.6193, 0.7305], ["B", 0.1885, 0.2826, 0.8322], ["O", 0.9073, 0.6497, 0.8288], ["O", 0.8844, 0.3371, 0.7829], ["O", 0.0459, 0.7523, 0.9287], ["Ca", 0.832, 0.3505, 0.6059], ["O", 0.7777, 0.4806, 0.6365], ["O", 0.5271, 0.0693, 0.7781], ["B", 0.1883, 0.8103, 0.9236], ["O", 0.9591, 0.949, 0.5798], ["O", 0.0381, 0.0786, 0.6447], ["B", 0.9305, 0.6852, 0.7348], ["Ca", 0.6096, 0.4857, 0.6022], ["O", 0.4657, 0.2528, 0.6307], ["Ca", 0.6319, 0.2684, 0.6625], ["B", 0.9056, 0.2296, 0.7798], ["O", 0.9235, 0.9667, 0.8025], ["Ca", 0.884, 0.078, 0.6097], ["O", 0.235, 0.565, 0.8297], ["O", 0.8757, 0.6789, 0.9636], ["Ca", 0.5964, 0.4908, 0.7059], ["O", 0.6236, 0.3481, 0.9024], ["B", 0.4814, 0.7701, 0.9532], ["O", 0.8602, 0.1364, 0.759], ["O", 0.4729, 0.6094, 0.8351], ["O", 0.7229, 0.6556, 0.9019], ["B", 0.0499, 0.8813, 0.7298], ["B", 0.3575, 0.3916, 0.9526], ["Ca", 0.0234, 0.5163, 0.8097], ["B", 0.9849, 0.5304, 0.7518], ["O", 0.2274, 0.0636, 0.6275], ["O", 0.3649, 0.3514, 0.9273], ["O", 0.3189, 0.6742, 0.5778], ["B", 0.0127, 0.7427, 0.9546], ["O", 0.487, 0.3517, 0.6724], ["B", 0.1801, 0.1417, 0.6395], ["O", 0.5818, 0.4408, 0.8609], ["O", 0.3919, 0.1092, 0.7223], ["B", 0.3374, 0.5319, 0.8278], ["O", 0.8821, 0.2052, 0.5769], ["O", 0.99, 0.2132, 0.7987], ["B", 0.6036, 0.3894, 0.8811], ["O", 0.7136, 0.8414, 0.5798], ["B", 0.3692, 0.1145, 0.6272], ["O", 0.2888, 0.1912, 0.8912], ["B", 0.3393, 0.0084, 0.9539], ["Ca", 0.1491, 0.5169, 0.8717], ["O", 0.8171, 0.6937, 0.5793], ["B", 0.427, 0.3524, 0.647], ["Ca", 0.6466, 0.0894, 0.7388], ["O", 0.7693, 0.753, 0.8597], ["O", 0.0205, 0.3219, 0.6135], ["O", 0.5293, 0.0585, 0.5777], ["O", 0.2676, 0.2664, 0.6505], ["B", 0.6357, 0.0432, 0.6431], ["O", 0.8415, 0.0509, 0.6647], ["B", 0.8382, 0.3359, 0.9632], ["B", 0.425, 0.9073, 0.6241], ["O", 0.1475, 0.3119, 0.8561], ["O", 0.5935, 0.8563, 0.7464], ["O", 0.7192, 0.1643, 0.6317], ["B", 0.2767, 0.7609, 0.5885], ["Ca", 0.9889, 0.889, 0.8403], ["O", 0.6126, 0.8276, 0.9641], ["B", 0.3539, 0.7198, 0.9115], ["O", 0.9676, 0.5046, 0.8527], ["O", 0.1464, 0.0222, 0.7302], ["Ca", 0.9973, 0.2539, 0.7226], ["O", 0.0325, 0.0356, 0.9666], ["B", 0.4108, 0.0476, 0.7716], ["O", 0.1657, 0.9646, 0.8689], ["B", 0.7942, 0.5839, 0.6507], ["Ca", 0.2816, 0.1988, 0.6932], ["B", 0.2831, 0.0541, 0.7373], ["O", 0.5956, 0.4467, 0.7511], ["O", 0.4183, 0.0243, 0.6314], ["O", 0.2831, 0.946, 0.9312], ["O", 0.1588, 0.1313, 0.9297], ["Ca", 0.3085, 0.4911, 0.6047], ["O", 0.7201, 0.3483, 0.965], ["Ca", 0.7975, 0.8926, 0.7653], ["B", 0.6404, 0.5494, 0.7657], ["O", 0.3512, 0.382, 0.7176], ["B", 0.0782, 0.2295, 0.8777], ["O", 0.8933, 0.6408, 0.8757], ["O", 0.278, 0.0922, 0.9652], ["O", 0.2237, 0.4763, 0.7372], ["O", 0.4673, 0.796, 0.9276], ["B", 0.8301, 0.8259, 0.5802], ["O", 0.0561, 0.1588, 0.6892], ["O", 0.3917, 0.1721, 0.5778], ["O", 0.8309, 0.2054, 0.9642], ["O", 0.4465, 0.015, 0.9668], ["O", 0.0126, 0.4606, 0.578], ["O", 0.9319, 0.4414, 0.7303], ["B", 0.0256, 0.3346, 0.5859], ["O", 0.7868, 0.1087, 0.7064], ["O", 0.2884, 0.0246, 0.7645], ["O", 0.4847, 0.4696, 0.9642], ["B", 0.2304, 0.5841, 0.7518], ["O", 0.9131, 0.8142, 0.7391], ["O", 0.1201, 0.1445, 0.8238], ["O", 0.834, 0.583, 0.7172], ["O", 0.2063, 0.8174, 0.5777], ["B", 0.8276, 0.4546, 0.7156], ["B", 0.2764, 0.2268, 0.9152], ["O", 0.111, 0.5623, 0.7638], ["O", 0.3522, 0.7047, 0.7558], ["O", 0.1262, 0.7986, 0.9703], ["B", 0.7976, 0.6864, 0.8796], ["B", 0.5167, 0.1753, 0.579], ["O", 0.3538, 0.629, 0.8946], ["B", 0.4786, 0.7336, 0.7438], ["O", 0.6793, 0.6504, 0.7816], ["O", 0.4662, 0.4745, 0.6338], ["B", 0.1533, 0.0815, 0.954], ["Ca", 0.6683, 0.5936, 0.8254], ["O", 0.229, 0.3451, 0.9647], ["O", 0.5493, 0.9159, 0.6315], ["B", 0.3502, 0.4895, 0.7276], ["B", 0.9836, 0.1011, 0.6676], ["O", 0.3597, 0.6826, 0.9662], ["Ca", 0.5432, 0.6457, 0.8767], ["O", 0.2313, 0.7288, 0.9118]]}, "structure_after_r2scan": {"lattice_angstrom": [[9.567, 5.524, 0.0], [-9.567, 5.524, 0.0], [0.0, 0.0, 51.713]], "sites_fractional": [["Ga", 0.0033, 0.4933, 0.5434], ["Ga", 0.1705, 0.8284, 0.5431], ["Ga", 1.0, 0.9953, 0.5432], ["Ga", 0.1663, 0.3331, 0.5415], ["Ga", 0.3296, 0.6627, 0.5414], ["Ga", 0.338, 0.1664, 0.5435], ["Ga", 0.4956, 0.5005, 0.5429], ["Ga", 0.6681, 0.8318, 0.5437], ["Ga", 0.502, 0.0014, 0.5427], ["Ga", 0.6674, 0.3319, 0.5418], ["Ga", 0.8327, 0.6649, 0.5426], ["Ga", 0.8382, 0.1684, 0.5423], ["N", 0.163, 0.6613, 0.5293], ["N", 0.3338, 0.9982, 0.5301], ["N", 0.1686, 0.163, 0.5318], ["N", 0.3309, 0.4992, 0.529], ["N", 0.502, 0.8335, 0.5316], ["N", 0.5018, 0.3348, 0.53], ["N", 0.6663, 0.6657, 0.53], ["N", 0.8348, 0.9988, 0.5304], ["N", 0.6703, 0.1671, 0.5298], ["N", 0.8356, 0.4992, 0.5318], ["N", 0.0033, 0.8303, 0.5308], ["N", 0.0008, 0.3309, 0.5282], ["Ga", 0.1656, 0.6657, 0.4923], ["Ga", 0.3332, 0.9997, 0.4927], ["Ga", 0.1671, 0.1659, 0.4931], ["Ga", 0.333, 0.4999, 0.492], ["Ga", 0.5009, 0.8338, 0.493], ["Ga", 0.5, 0.3338, 0.4926], ["Ga", 0.6662, 0.6665, 0.4927], ["Ga", 0.8335, 0.0, 0.4928], ["Ga", 0.6676, 0.1668, 0.4924], ["Ga", 0.8341, 0.5002, 0.493], ["Ga", 0.0009, 0.833, 0.4929], ["Ga", 0.0, 0.3334, 0.4918], ["N", 0.0, 0.5, 0.48], ["N", 0.1667, 0.8333, 0.48], ["N", 0.0, 0.0, 0.48], ["N", 0.1667, 0.3333, 0.48], ["N", 0.3333, 0.6667, 0.48], ["N", 0.3333, 0.1667, 0.48], ["N", 0.5, 0.5, 0.48], ["N", 0.6667, 0.8333, 0.48], ["N", 0.5, 0.0, 0.48], ["N", 0.6667, 0.3333, 0.48], ["N", 0.8333, 0.6667, 0.48], ["N", 0.8333, 0.1667, 0.48], ["Ga", 0.0, 0.5, 0.4421], ["Ga", 0.1667, 0.8333, 0.4421], ["Ga", 0.0, 0.0, 0.4421], ["Ga", 0.1667, 0.3333, 0.4421], ["Ga", 0.3333, 0.6667, 0.4421], ["Ga", 0.3333, 0.1667, 0.4421], ["Ga", 0.5, 0.5, 0.4421], ["Ga", 0.6667, 0.8333, 0.4421], ["Ga", 0.5, 0.0, 0.4421], ["Ga", 0.6667, 0.3333, 0.4421], ["Ga", 0.8333, 0.6667, 0.4421], ["Ga", 0.8333, 0.1667, 0.4421], ["N", 0.1667, 0.6667, 0.4297], ["N", 0.3333, 1.0, 0.4297], ["N", 0.1667, 0.1667, 0.4297], ["N", 0.3333, 0.5, 0.4297], ["N", 0.5, 0.8333, 0.4297], ["N", 0.5, 0.3333, 0.4297], ["N", 0.6667, 0.6667, 0.4297], ["N", 0.8333, 1.0, 0.4297], ["N", 0.6667, 0.1667, 0.4297], ["N", 0.8333, 0.5, 0.4297], ["N", 0.0, 0.8333, 0.4297], ["N", 1.0, 0.3333, 0.4297], ["Ga", 0.1667, 0.6667, 0.3919], ["Ga", 0.3333, 1.0, 0.3919], ["Ga", 0.1667, 0.1667, 0.3919], ["Ga", 0.3333, 0.5, 0.3919], ["Ga", 0.5, 0.8333, 0.3919], ["Ga", 0.5, 0.3333, 0.3919], ["Ga", 0.6667, 0.6667, 0.3919], ["Ga", 0.8333, 1.0, 0.3919], ["Ga", 0.6667, 0.1667, 0.3919], ["Ga", 0.8333, 0.5, 0.3919], ["Ga", 0.0, 0.8333, 0.3919], ["Ga", 1.0, 0.3333, 0.3919], ["N", 0.0, 0.5, 0.3795], ["N", 0.1667, 0.8333, 0.3795], ["N", 0.0, 0.0, 0.3795], ["N", 0.1667, 0.3333, 0.3795], ["N", 0.3333, 0.6667, 0.3795], ["N", 0.3333, 0.1667, 0.3795], ["N", 0.5, 0.5, 0.3795], ["N", 0.6667, 0.8333, 0.3795], ["N", 0.5, 0.0, 0.3795], ["N", 0.6667, 0.3333, 0.3795], ["N", 0.8333, 0.6667, 0.3795], ["N", 0.8333, 0.1667, 0.3795], ["Ga", 0.0, 0.5, 0.3417], ["Ga", 0.1667, 0.8333, 0.3417], ["Ga", 0.0, 0.0, 0.3417], ["Ga", 0.1667, 0.3333, 0.3417], ["Ga", 0.3333, 0.6667, 0.3417], ["Ga", 0.3333, 0.1667, 0.3417], ["Ga", 0.5, 0.5, 0.3417], ["Ga", 0.6667, 0.8333, 0.3417], ["Ga", 0.5, 0.0, 0.3417], ["Ga", 0.6667, 0.3333, 0.3417], ["Ga", 0.8333, 0.6667, 0.3417], ["Ga", 0.8333, 0.1667, 0.3417], ["N", 0.1667, 0.6667, 0.3293], ["N", 0.3333, 1.0, 0.3293], ["N", 0.1667, 0.1667, 0.3293], ["N", 0.3333, 0.5, 0.3293], ["N", 0.5, 0.8333, 0.3293], ["N", 0.5, 0.3333, 0.3293], ["N", 0.6667, 0.6667, 0.3293], ["N", 0.8333, 1.0, 0.3293], ["N", 0.6667, 0.1667, 0.3293], ["N", 0.8333, 0.5, 0.3293], ["N", 0.0, 0.8333, 0.3293], ["N", 1.0, 0.3333, 0.3293], ["H", 0.3333, 1.0, 0.3096], ["H", 0.1667, 0.1667, 0.3096], ["H", 0.3333, 0.5, 0.3096], ["H", 0.5, 0.8333, 0.3096], ["H", 0.6667, 0.6667, 0.3096], ["H", 0.6667, 0.1667, 0.3096], ["H", 0.8333, 0.5, 0.3096], ["H", 0.0, 0.8333, 0.3096], ["H", 1.0, 0.3333, 0.3096], ["Ga", 0.0018, 0.5008, 0.9993], ["Ga", 0.1605, 0.8287, 0.0036], ["Ga", 0.0014, 0.0036, 0.0009], ["Ga", 0.1772, 0.3403, 0.0006], ["Ga", 0.3366, 0.6713, 0.0004], ["Ga", 0.3287, 0.1604, 0.0021], ["Ga", 0.4996, 0.502, 0.0003], ["Ga", 0.6565, 0.8332, 0.9975], ["Ga", 0.493, 0.0025, 1.0], ["Ga", 0.6689, 0.3362, 0.9996], ["Ga", 0.8389, 0.6715, 0.9992], ["Ga", 0.8304, 0.1678, 0.9996], ["N", 0.166, 0.6623, 0.0128], ["N", 0.3271, 0.9969, 0.0142], ["N", 0.1685, 0.1704, 0.0131], ["N", 0.3378, 0.5052, 0.0133], ["N", 0.499, 0.8404, 0.013], ["N", 0.4989, 0.3311, 0.0111], ["N", 0.6684, 0.6698, 0.0104], ["N", 0.8294, 0.9993, 0.0102], ["N", 0.6638, 0.1672, 0.0121], ["N", 0.8355, 0.5037, 0.0124], ["N", 0.9963, 0.8374, 0.0138], ["N", 0.0041, 0.3326, 0.0116], ["Ga", 0.1665, 0.6648, 0.0505], ["Ga", 0.3333, 0.9996, 0.0513], ["Ga", 0.1668, 0.1674, 0.0508], ["Ga", 0.3338, 0.5009, 0.0506], ["Ga", 0.5001, 0.8346, 0.0502], ["Ga", 0.5005, 0.3333, 0.05], ["Ga", 0.6676, 0.6679, 0.0493], ["Ga", 0.8319, 0.9995, 0.0494], ["Ga", 0.6659, 0.1664, 0.05], ["Ga", 0.8341, 0.501, 0.05], ["Ga", 0.9986, 0.8336, 0.0509], ["Ga", 0.0008, 0.3334, 0.0498], ["N", 0.0, 0.5, 0.0626], ["N", 0.1667, 0.8333, 0.0626], ["N", 0.0, 0.0, 0.0626], ["N", 0.1667, 0.3333, 0.0626], ["N", 0.3333, 0.6667, 0.0626], ["N", 0.3333, 0.1667, 0.0626], ["N", 0.5, 0.5, 0.0626], ["N", 0.6667, 0.8333, 0.0626], ["N", 0.5, 0.0, 0.0626], ["N", 0.6667, 0.3333, 0.0626], ["N", 0.8333, 0.6667, 0.0626], ["N", 0.8333, 0.1667, 0.0626], ["Ga", 0.0, 0.5, 0.1004], ["Ga", 0.1667, 0.8333, 0.1004], ["Ga", 0.0, 0.0, 0.1004], ["Ga", 0.1667, 0.3333, 0.1004], ["Ga", 0.3333, 0.6667, 0.1004], ["Ga", 0.3333, 0.1667, 0.1004], ["Ga", 0.5, 0.5, 0.1004], ["Ga", 0.6667, 0.8333, 0.1004], ["Ga", 0.5, 0.0, 0.1004], ["Ga", 0.6667, 0.3333, 0.1004], ["Ga", 0.8333, 0.6667, 0.1004], ["Ga", 0.8333, 0.1667, 0.1004], ["N", 0.1667, 0.6667, 0.1128], ["N", 0.3333, 1.0, 0.1128], ["N", 0.1667, 0.1667, 0.1128], ["N", 0.3333, 0.5, 0.1128], ["N", 0.5, 0.8333, 0.1128], ["N", 0.5, 0.3333, 0.1128], ["N", 0.6667, 0.6667, 0.1128], ["N", 0.8333, 1.0, 0.1128], ["N", 0.6667, 0.1667, 0.1128], ["N", 0.8333, 0.5, 0.1128], ["N", 0.0, 0.8333, 0.1128], ["N", 1.0, 0.3333, 0.1128], ["Ga", 0.1667, 0.6667, 0.1507], ["Ga", 0.3333, 1.0, 0.1507], ["Ga", 0.1667, 0.1667, 0.1507], ["Ga", 0.3333, 0.5, 0.1507], ["Ga", 0.5, 0.8333, 0.1507], ["Ga", 0.5, 0.3333, 0.1507], ["Ga", 0.6667, 0.6667, 0.1507], ["Ga", 0.8333, 1.0, 0.1507], ["Ga", 0.6667, 0.1667, 0.1507], ["Ga", 0.8333, 0.5, 0.1507], ["Ga", 0.0, 0.8333, 0.1507], ["Ga", 1.0, 0.3333, 0.1507], ["N", 0.0, 0.5, 0.163], ["N", 0.1667, 0.8333, 0.163], ["N", 0.0, 0.0, 0.163], ["N", 0.1667, 0.3333, 0.163], ["N", 0.3333, 0.6667, 0.163], ["N", 0.3333, 0.1667, 0.163], ["N", 0.5, 0.5, 0.163], ["N", 0.6667, 0.8333, 0.163], ["N", 0.5, 0.0, 0.163], ["N", 0.6667, 0.3333, 0.163], ["N", 0.8333, 0.6667, 0.163], ["N", 0.8333, 0.1667, 0.163], ["Ga", 0.0, 0.5, 0.2009], ["Ga", 0.1667, 0.8333, 0.2009], ["Ga", 0.0, 0.0, 0.2009], ["Ga", 0.1667, 0.3333, 0.2009], ["Ga", 0.3333, 0.6667, 0.2009], ["Ga", 0.3333, 0.1667, 0.2009], ["Ga", 0.5, 0.5, 0.2009], ["Ga", 0.6667, 0.8333, 0.2009], ["Ga", 0.5, 0.0, 0.2009], ["Ga", 0.6667, 0.3333, 0.2009], ["Ga", 0.8333, 0.6667, 0.2009], ["Ga", 0.8333, 0.1667, 0.2009], ["N", 0.1667, 0.6667, 0.2133], ["N", 0.3333, 1.0, 0.2133], ["N", 0.1667, 0.1667, 0.2133], ["N", 0.3333, 0.5, 0.2133], ["N", 0.5, 0.8333, 0.2133], ["N", 0.5, 0.3333, 0.2133], ["N", 0.6667, 0.6667, 0.2133], ["N", 0.8333, 1.0, 0.2133], ["N", 0.6667, 0.1667, 0.2133], ["N", 0.8333, 0.5, 0.2133], ["N", 0.0, 0.8333, 0.2133], ["N", 1.0, 0.3333, 0.2133], ["H", 0.3333, 1.0, 0.233], ["H", 0.1667, 0.1667, 0.233], ["H", 0.3333, 0.5, 0.233], ["H", 0.5, 0.8333, 0.233], ["H", 0.6667, 0.6667, 0.233], ["H", 0.6667, 0.1667, 0.233], ["H", 0.8333, 0.5, 0.233], ["H", 0.0, 0.8333, 0.233], ["H", 1.0, 0.3333, 0.233], ["B", 0.9486, 0.1487, 0.8104], ["O", 0.616, 0.0657, 0.6765], ["O", 0.254, 0.4305, 0.8185], ["O", 0.0389, 0.322, 0.8993], ["O", 0.3115, 0.7739, 0.6143], ["Ca", 0.6909, 0.5384, 0.9328], ["O", 0.6408, 0.3046, 0.5792], ["O", 0.7622, 0.6657, 0.668], ["O", 0.0514, 0.1337, 0.8779], ["O", 0.7123, 0.4056, 0.7078], ["Ca", 0.0129, 0.2411, 0.9385], ["B", 0.1738, 0.1191, 0.8758], ["B", 0.7502, 0.1114, 0.6861], ["O", 0.0775, 0.8118, 0.7363], ["O", 0.914, 0.6374, 0.7676], ["O", 0.4643, 0.5012, 0.5768], ["O", 0.1399, 0.3305, 0.5763], ["O", 0.9669, 0.456, 0.964], ["B", 0.9244, 0.6713, 0.853], ["O", 0.4714, 0.7083, 0.7277], ["B", 0.1546, 0.327, 0.8323], ["O", 0.9077, 0.7227, 0.8296], ["O", 0.8983, 0.4243, 0.7826], ["O", 0.0425, 0.7695, 0.9284], ["Ca", 0.822, 0.34, 0.608], ["O", 0.7607, 0.4861, 0.6376], ["O", 0.5678, 0.1692, 0.782], ["B", 0.1848, 0.8232, 0.9238], ["O", 0.9588, 0.9427, 0.5787], ["O", 0.0268, 0.0975, 0.6518], ["B", 0.9292, 0.7207, 0.7452], ["Ca", 0.5884, 0.462, 0.6024], ["O", 0.4455, 0.2401, 0.6366], ["Ca", 0.6298, 0.2936, 0.6682], ["B", 0.8919, 0.2955, 0.7821], ["O", 0.8681, 0.0127, 0.8056], ["Ca", 0.9206, 0.0805, 0.6078], ["O", 0.229, 0.6214, 0.8328], ["O", 0.8739, 0.6884, 0.9632], ["Ca", 0.6058, 0.5558, 0.7033], ["O", 0.6446, 0.3937, 0.8985], ["B", 0.4782, 0.7712, 0.9529], ["O", 0.8647, 0.2135, 0.7607], ["O", 0.456, 0.6348, 0.8342], ["O", 0.7061, 0.6873, 0.9025], ["B", 0.0559, 0.9192, 0.7416], ["B", 0.3579, 0.4021, 0.9532], ["Ca", 0.0429, 0.6189, 0.8112], ["B", 0.9524, 0.5327, 0.7621], ["O", 0.2011, 0.0879, 0.6278], ["O", 0.3681, 0.3686, 0.9275], ["O", 0.3096, 0.6668, 0.5766], ["B", 0.0107, 0.752, 0.9544], ["O", 0.4889, 0.3782, 0.6751], ["B", 0.167, 0.1564, 0.6457], ["O", 0.5973, 0.489, 0.8578], ["O", 0.4016, 0.1604, 0.7303], ["B", 0.3181, 0.5732, 0.8286], ["O", 0.8773, 0.1969, 0.5773], ["O", 0.9237, 0.2574, 0.8055], ["B", 0.6224, 0.4376, 0.8776], ["O", 0.7136, 0.8393, 0.5792], ["B", 0.3389, 0.1143, 0.628], ["O", 0.2895, 0.2289, 0.8896], ["B", 0.3399, 0.0163, 0.9536], ["Ca", 0.1278, 0.5535, 0.8743], ["O", 0.813, 0.6879, 0.5785], ["B", 0.4167, 0.3546, 0.6504], ["Ca", 0.6457, 0.1813, 0.7381], ["O", 0.7478, 0.7992, 0.8614], ["O", 0.0133, 0.3173, 0.6138], ["O", 0.5217, 0.0529, 0.5773], ["O", 0.262, 0.273, 0.6578], ["B", 0.6012, 0.0524, 0.6488], ["O", 0.8337, 0.0786, 0.6714], ["B", 0.8342, 0.3412, 0.963], ["B", 0.391, 0.9027, 0.625], ["O", 0.1283, 0.3547, 0.8575], ["O", 0.5826, 0.9392, 0.7458], ["O", 0.6758, 0.1705, 0.6357], ["B", 0.2687, 0.753, 0.5881], ["Ca", 0.9671, 0.9499, 0.842], ["O", 0.6106, 0.8302, 0.9633], ["B", 0.3433, 0.7216, 0.9124], ["O", 0.9704, 0.5794, 0.8533], ["O", 0.1563, 0.0596, 0.7399], ["Ca", 0.0024, 0.3233, 0.724], ["O", 0.0356, 0.0433, 0.9655], ["B", 0.4413, 0.119, 0.7788], ["O", 0.1726, 0.0213, 0.8621], ["B", 0.7645, 0.5817, 0.6523], ["Ca", 0.2895, 0.2575, 0.7012], ["B", 0.2944, 0.0971, 0.7459], ["O", 0.5672, 0.5122, 0.7492], ["O", 0.3581, 0.0054, 0.6234], ["O", 0.2832, 0.9586, 0.9304], ["O", 0.166, 0.143, 0.9288], ["Ca", 0.3042, 0.4945, 0.6041], ["O", 0.7158, 0.353, 0.9643], ["Ca", 0.7765, 0.952, 0.7655], ["B", 0.6091, 0.6115, 0.7646], ["O", 0.3605, 0.4763, 0.7114], ["B", 0.0686, 0.2672, 0.879], ["O", 0.8989, 0.7177, 0.8766], ["O", 0.2816, 0.102, 0.9647], ["O", 0.2231, 0.5549, 0.7329], ["O", 0.4599, 0.7988, 0.9276], ["B", 0.8273, 0.8196, 0.5797], ["O", 0.0523, 0.1938, 0.6953], ["O", 0.3923, 0.1768, 0.5781], ["O", 0.8275, 0.2104, 0.9642], ["O", 0.4442, 0.0153, 0.9661], ["O", 0.9996, 0.4517, 0.578], ["O", 0.9059, 0.4689, 0.7363], ["B", 0.0164, 0.3302, 0.586], ["O", 0.7919, 0.1893, 0.7074], ["O", 0.3109, 0.0697, 0.7728], ["O", 0.4853, 0.4804, 0.9646], ["B", 0.2227, 0.6484, 0.7512], ["O", 0.9181, 0.8591, 0.7497], ["O", 0.0752, 0.1905, 0.8236], ["O", 0.8363, 0.6353, 0.7247], ["O", 0.1997, 0.8117, 0.5776], ["B", 0.8168, 0.5021, 0.7222], ["B", 0.2789, 0.2474, 0.9147], ["O", 0.1091, 0.6045, 0.7662], ["O", 0.3414, 0.7751, 0.7549], ["O", 0.1265, 0.8019, 0.9695], ["B", 0.7863, 0.7389, 0.8809], ["B", 0.513, 0.1708, 0.5795], ["O", 0.3353, 0.6265, 0.8957], ["B", 0.4691, 0.8141, 0.7426], ["O", 0.6507, 0.7121, 0.7807], ["O", 0.4471, 0.4619, 0.6332], ["B", 0.1585, 0.0931, 0.9532], ["Ca", 0.6674, 0.6582, 0.8238], ["O", 0.2274, 0.3487, 0.9646], ["O", 0.5036, 0.9239, 0.6398], ["B", 0.3533, 0.5775, 0.7233], ["B", 0.9761, 0.1291, 0.6744], ["O", 0.3576, 0.6796, 0.9658], ["Ca", 0.5223, 0.656, 0.8759], ["O", 0.224, 0.7384, 0.9119]]}, "definitions": "The barrier for holes is the channel's valence edge less the insulator's, and that for electrons is the insulator's conduction edge less the channel's. By our own rule, the glass's valence edge passes over one filled level for every 20 anions, which in oxides usually puts it 0.2 to 0.7 eV under the highest, and with nitrogen can put it further. Its conduction edge passes over up to as many empty levels that are spread over fewer than ten atoms.", "run_times": ["r²SCAN and HSE06 on the channel's crystal (4 atoms): 11 s on 16 vCPUs (Intel Xeon).", "melt, quench and vibrations of the glass with PET-MAD, 6 runs (127 atoms): 3,410 to 4,682 s each on 4 vCPUs (AMD EPYC).", "r²SCAN relaxation of the glass in the DFT code, 6 runs (127 atoms): 253 to 1,077 s each on 16 vCPUs (AMD EPYC, Intel Xeon).", "levels of the glass in the DFT code, once with HSE06 and twice with dielectric-dependent PBE0, 6 runs (127 atoms): 277 to 637 s each on 16 vCPUs (AMD EPYC, Intel Xeon).", "melt and quench of the insulator on the channel with PET-MAD, 10 runs (311 atoms): 956 to 3,292 s each on 16 vCPUs (AMD EPYC, Intel Xeon).", "r²SCAN relaxation of the stack in the DFT code, 10 runs (401 atoms): 526 to 1,733 s each on 16 vCPUs (AMD EPYC, Intel Xeon)."]}